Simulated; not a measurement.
{"material": "amorphous Si₆₆Al₂₆La₈ oxynitride with 56% N", "family": "silicate glasses and oxynitrides", "design": {"base": "Si", "second": "La", "second_percent": 8, "third": "Al", "third_percent": 26, "fourth": null, "fourth_percent": 0, "nitrogen": 56}, "nominal_atomic_percent": {"Al": 10.7, "La": 3.29, "N": 32.95, "O": 25.89, "Si": 27.16}, "method": "One cell of this glass, which learned potentials quenched from the melt and DFT then relaxed. One cell's values scatter about the glass's. Springs kept the hot anions from pairing. So fast a quench leaves more disorder than a real glass has, and the composition may really crystallise or unmix. VASP then calculated the cells in r²SCAN+rVV10 at one k-point, without spin. A cell counts as relaxed if no force is over 0.15 eV/Å. A learned potential proposes how the ions follow a strain or a field, and directions in which it slides are pinned. That can leave one cell's modulus a fifth too high. The moduli are Voigt's averages, an upper bound. Neighbours are counted within 1.32 times the cation's usual distance to its three nearest anions, and their means are over the cations. The mean bond length averages each kind of bond's median. The formation energy is from the elements' crystals and molecules, whose runs had their own cutoff and k-meshes, with no correction. The electrons' responses are plain r²SCAN's. The spectrum is of independent electrons on a finer mesh, with the empty bands raised by HSE06's shift. Tauc's line is fitted where α is 30,000 to 200,000 per cm, and no gap is given where it ends well below the cells' lowest transitions. The index is at 633 nm, from ε∞ in a finite field, with that spectrum's dispersion.", "check_against_measurements": {"summary": "Against measurements on dense films and bulk glasses of oxides and oxynitrides, this method's mean error, and its root-mean-square error in a change, were: density 1% low and 5% (45 cases); Young's modulus 18% low and 21% (29 cases); index 1% high and 3% (34 cases); dielectric constant κ 3% low and 37% (76 cases); Tauc gap 13% low and 23% (31 cases, and 1 with no value). Over amorphous materials of all sorts, they were 1% high and 2% for 50 bond lengths, and 1% high and 13% for 53 coordination numbers. No formation energy or thermal conductivity was compared.", "properties": {"density": {"bar": "met", "least_change_taken_as_resolved": "12%"}, "Young's modulus": {"bar": "missed, with an error in a change of 21% (23% among films), against a bar of 11% and 64% for predicting no change", "least_change_taken_as_resolved": "26%"}, "refractive index": {"bar": "missed, with an error in a change of 4.1% among films, against a bar of 3.5% and 19% for predicting no change", "least_change_taken_as_resolved": "7%"}, "dielectric constant κ": {"bar": "missed, with an error in a change of 37% (45% among films), against a bar of 15% and 90% for predicting no change", "least_change_taken_as_resolved": "45%"}, "Tauc gap": {"bar": "missed, with an error in a change of 23%, against a bar of 9% and 39% for predicting no change", "least_change_taken_as_resolved": "26%"}, "mean bond length": {"bar": "missed, with an error in a change of 2.7% among films, against a bar of 2% and 22% for predicting no change", "least_change_taken_as_resolved": "4%"}, "mean coordination number": {"bar": "missed, with an error in a change of 13% (15% among films), against a bar of 10% and 69% for predicting no change", "least_change_taken_as_resolved": "17%"}}}, "atoms_in_the_cell": {"Al": 11, "La": 4, "N": 33, "O": 27, "Si": 27}, "density_g_per_cm3": 3.329, "youngs_modulus_gpa": 138.754, "mean_coordination": 4.19, "mean_bond_length_angstrom": 1.838, "formation_energy_ev_per_atom": -2.012, "static_dielectric_constant": 9.626, "refractive_index": 1.877, "tauc_gap_ev": 5.069, "bulk_modulus_gpa": 116.107, "shear_modulus_gpa": 53.333, "electronic_dielectric_constant": 3.448, "hse06_gap_between_levels_at_gamma_ev": 4.428, "failures": [], "structure_from_the_learned_potential": {"cubic_cell_side_angstrom": 10.773, "positions_angstrom": {"Al": [[7.118, 5.716, 4.937], [8.849, 7.696, 5.347], [10.388, 2.569, 9.309], [10.06, 3.237, 1.934], [5.379, 7.887, 10.016], [3.452, 7.875, 7.483], [8.611, 10.714, 5.401], [2.201, 4.449, 0.932], [5.74, 4.04, 8.722], [9.702, 8.592, 0.71], [1.588, 1.037, 1.864]], "La": [[3.898, 10.03, 4.286], [0.279, 6.7, 8.589], [2.359, 8.643, 0.307], [6.396, 0.906, 0.643]], "N": [[4.069, 4.154, 1.235], [9.095, 3.646, 9.992], [2.017, 6.137, 1.791], [1.216, 2.47, 5.52], [10.585, 0.773, 9.257], [0.203, 7.38, 0.091], [8.339, 9.156, 4.436], [9.985, 0.614, 4.29], [6.045, 9.536, 10.649], [7.64, 0.204, 8.744], [4.263, 6.324, 3.444], [1.392, 2.697, 9.867], [7.688, 1.361, 6.149], [6.397, 4.089, 10.601], [8.732, 5.931, 8.435], [9.785, 3.167, 7.464], [1.093, 10.469, 6.041], [1.996, 0.143, 0.339], [6.674, 8.129, 8.52], [8.968, 9.225, 9.909], [3.883, 3.265, 3.826], [5.328, 6.743, 0.799], [7.254, 3.556, 7.802], [7.319, 7.063, 6.294], [6.313, 9.939, 6.327], [2.996, 4.711, 5.524], [1.13, 9.082, 8.182], [5.833, 8.846, 2.93], [3.993, 3.306, 8.638], [2.05, 0.61, 3.588], [2.62, 0.798, 8.364], [0.221, 5.102, 5.806], [8.819, 6.178, 4.265]], "O": [[5.397, 1.191, 8.009], [2.188, 2.746, 1.791], [8.42, 4.041, 5.387], [2.32, 5.144, 9.999], [8.034, 10.724, 2.34], [9.448, 10.104, 7.128], [4.814, 7.537, 6.457], [3.425, 9.528, 6.757], [5.747, 4.738, 5.119], [1.482, 4.168, 7.753], [8.251, 8.083, 1.887], [8.31, 2.945, 1.569], [2.951, 8.514, 2.677], [10.175, 6.7, 2.43], [8.32, 5.484, 1.24], [4.638, 1.438, 1.917], [10.523, 1.506, 1.849], [2.15, 6.758, 7.034], [10.24, 3.892, 3.494], [3.798, 7.944, 9.228], [10.329, 7.894, 6.267], [1.802, 6.937, 4.455], [3.748, 1.97, 6.171], [0.258, 4.529, 1.029], [10.396, 9.747, 1.86], [6.811, 6.324, 3.095], [5.883, 5.774, 8.475]], "Si": [[8.518, 6.5, 2.532], [7.494, 9.202, 2.99], [5.49, 7.209, 2.54], [9.753, 4.824, 4.664], [1.795, 5.89, 5.694], [2.868, 2.992, 5.207], [6.696, 0.489, 7.283], [1.52, 0.978, 9.743], [0.863, 0.858, 4.782], [9.727, 0.219, 2.65], [7.294, 9.426, 9.52], [2.407, 3.812, 9.078], [8.004, 4.086, 0.442], [2.694, 6.954, 3.082], [9.337, 10.535, 8.83], [3.812, 2.791, 2.219], [0.476, 3.584, 6.603], [8.656, 4.267, 8.49], [7.248, 6.56, 8.003], [8.184, 2.881, 6.568], [6.17, 8.355, 6.743], [2.147, 10.267, 7.406], [4.321, 4.874, 4.41], [3.914, 1.805, 7.806], [0.116, 9.307, 6.814], [0.403, 6.2, 1.298], [5.278, 5.058, 0.644]]}}, "structure_relaxed_by_dft": {"cubic_cell_side_angstrom": 10.771, "positions_angstrom": {"Al": [[7.125, 5.689, 4.929], [8.831, 7.701, 5.347], [10.375, 2.564, 9.284], [10.071, 3.232, 1.933], [5.377, 7.902, 10.03], [3.453, 7.861, 7.499], [8.633, 10.723, 5.384], [2.236, 4.464, 0.964], [5.718, 4.027, 8.708], [9.703, 8.576, 0.708], [1.6, 1.054, 1.863]], "La": [[3.917, 10.038, 4.321], [0.274, 6.669, 8.596], [2.351, 8.657, 0.327], [6.406, 0.939, 0.604]], "N": [[4.108, 4.169, 1.271], [9.108, 3.664, 9.974], [2.019, 6.147, 1.817], [1.212, 2.468, 5.544], [10.573, 0.772, 9.247], [0.213, 7.367, 0.082], [8.352, 9.167, 4.427], [9.996, 0.624, 4.277], [6.051, 9.546, 10.651], [7.635, 0.188, 8.719], [4.263, 6.338, 3.467], [1.372, 2.689, 9.843], [7.678, 1.353, 6.126], [6.403, 4.088, 10.581], [8.722, 5.933, 8.419], [9.763, 3.168, 7.449], [1.095, 10.456, 6.031], [1.996, 0.148, 0.336], [6.664, 8.127, 8.52], [8.967, 9.221, 9.911], [3.887, 3.265, 3.832], [5.34, 6.756, 0.803], [7.238, 3.544, 7.8], [7.304, 7.055, 6.283], [6.279, 9.924, 6.312], [2.983, 4.707, 5.522], [1.117, 9.077, 8.183], [5.839, 8.84, 2.958], [3.968, 3.298, 8.615], [2.063, 0.643, 3.596], [2.62, 0.782, 8.365], [0.219, 5.108, 5.807], [8.822, 6.189, 4.256]], "O": [[5.395, 1.188, 7.991], [2.223, 2.746, 1.762], [8.402, 4.062, 5.386], [2.345, 5.132, 10.023], [8.049, 10.726, 2.324], [9.452, 10.108, 7.112], [4.796, 7.511, 6.458], [3.424, 9.509, 6.771], [5.748, 4.724, 5.122], [1.441, 4.213, 7.779], [8.242, 8.084, 1.883], [8.321, 2.944, 1.551], [2.959, 8.532, 2.695], [10.165, 6.694, 2.415], [8.308, 5.49, 1.226], [4.666, 1.432, 1.92], [10.536, 1.501, 1.843], [2.147, 6.754, 7.052], [10.225, 3.88, 3.5], [3.79, 7.949, 9.244], [10.306, 7.877, 6.282], [1.802, 6.953, 4.474], [3.736, 1.935, 6.155], [0.28, 4.522, 1.046], [10.403, 9.728, 1.857], [6.811, 6.308, 3.093], [5.871, 5.765, 8.482]], "Si": [[8.506, 6.501, 2.526], [7.498, 9.211, 2.985], [5.489, 7.209, 2.547], [9.752, 4.836, 4.658], [1.793, 5.892, 5.707], [2.861, 2.98, 5.198], [6.686, 0.476, 7.261], [1.51, 0.976, 9.734], [0.868, 0.865, 4.785], [9.741, 0.212, 2.642], [7.294, 9.426, 9.52], [2.392, 3.81, 9.082], [8.007, 4.09, 0.427], [2.699, 6.969, 3.104], [9.332, 10.521, 8.822], [3.842, 2.792, 2.227], [0.468, 3.592, 6.61], [8.635, 4.268, 8.478], [7.23, 6.553, 7.995], [8.161, 2.879, 6.556], [6.15, 8.341, 6.734], [2.139, 10.254, 7.405], [4.317, 4.875, 4.422], [3.903, 1.791, 7.796], [0.116, 9.294, 6.807], [0.413, 6.196, 1.299], [5.299, 5.07, 0.644]]}}, "run_times": ["melt and quench on the learned potential PET-MAD-S 1.6 (with VASP's single points, to correct its pressure), 6 runs (95 to 102 atoms): 6,116 to 9,518 s each on 4 vCPUs (AMD EPYC).", "r²SCAN+rVV10 relaxation in VASP, 6 runs (95 to 102 atoms): 260 to 671 s each on 16 vCPUs (AMD EPYC, Intel Xeon).", "r²SCAN response to a field in VASP, 4 runs (95 to 102 atoms): 746 to 1,733 s each on 16 vCPUs (AMD EPYC, Intel Xeon).", "r²SCAN+rVV10 force constants in VASP, 4 runs (95 to 102 atoms): 456 to 611 s each on 16 vCPUs (AMD EPYC, Intel Xeon).", "r²SCAN+rVV10 elastic constants in VASP, 6 runs (95 to 102 atoms): 658 to 1,317 s each on 16 vCPUs (AMD EPYC).", "HSE06 levels in VASP, 4 runs (95 to 102 atoms): 156 to 240 s each on 16 vCPUs (AMD EPYC).", "r²SCAN optical spectrum in VASP, 4 runs (95 to 102 atoms): 474 to 684 s each on 16 vCPUs (AMD EPYC)."]}